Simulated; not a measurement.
{"formula": "Cd3BeS4", "space_group": "I-42m", "property": "point defect", "of": {"defect": "Cl on S's site"}, "method": {"name": "r²SCAN supercell at one k-point, searched from several starting structures in PBEsol, corrected for its size, and set against HSE06's band edges", "program": "VASP 6.6.1, with our DFT code for the band edges and the permittivity, and pydefect 0.10.1 for the correction"}, "notes": ["Charges from +1 to −1 were calculated, in a supercell of 48 atoms whose images lie 10.5 Å apart. There, at one mean-value k-point, away from Γ, VASP relaxed twelve defect structures with PBEsol, and then, with r²SCAN, the best at each charge that the defect held. A relaxation stops, often at its first step in the second functional, once it is predicted to gain under 4 meV more in the first or 8 meV in the second, and that gain is counted. One that runs out of steps may have up to 50 meV left. The size correction (after Kumagai and Oba) uses a static permittivity of 8.9 to 9.2 by axis.", "The remaining notes are on the crystal's structure and ground state.", "The gap in r²SCAN is typically 20 to 30% too narrow, by our tests."], "caution": "Some of these results are doubtful; see the notes after them.", "structure": {"cell": {"a": 5.634, "c": 11.119}, "sites": [["Cd", "2a", 0, 0, 0], ["Cd", "4d", 0, 0.5, 0.25], ["Be", "2b", 0, 0, 0.5], ["S", "8i", 0.2186, 0.2186, 0.3887]], "relaxed_in": "r²SCAN", "starting_structure": "a calculated one from the Alexandria database"}, "values": {"host_band_gap_eV": 2.71, "stable_charges": [1, 0], "transition_levels": [{"charges": "+1/0", "above_valence_band_eV": 2.67, "below_conduction_band_eV": 0.04, "kind": "shallow donor"}], "formation_energy_with_fermi_level_at_valence_band_top_eV": {"+1": -1.36, "0": 1.31, "-1": 4.16}, "formation_energy_with_fermi_level_in_mid_gap_eV": -0.01, "growth_for_these_energies": {"favours_the_defect": "most", "chemical_potentials_from_elements_at_0_K_eV": {"Cl": -2.07, "S": -1.62}, "in_equilibrium_with": ["the phases into which the crystal would decompose, in its place", "elemental Cd", "solid CdS from the Materials Project", "solid CdCl₂ from the Materials Project"]}}, "ground_state": {"method": "r²SCAN", "program": "our DFT code", "energy_above_hull_meV_per_atom": 32, "magnetic_order": "none"}, "notes_on_the_results": {"notes": ["Aligned by the mean electrostatic potential, HSE06's valence-band top lies 0.39 eV below r²SCAN's, and its conduction-band bottom 0.16 eV above r²SCAN's, whose gap is 2.15 eV with the supercell's settings. Unless it is said below, a deep level stays put while those edges move, so its depth changes by that edge's shift.", "The level (+1/0) is shallow: no deeper state of its electron was found by a search that began in PBEsol, and a hydrogen-like model with a calculated band mass of 0.21 free-electron masses binds it by roughly 0.035 eV. No negative state was found to be stable in the gap (though the crossing (+1/−1) lies only 0.05 eV inside the conduction band).", "At a charge of +1, it has 1 Be at 2.22 Å and 3 Cd at 2.79 to 2.86 Å, where S had 1 Be at 2.14 Å and 3 Cd at 2.53 to 2.56 Å.", "At a charge of −1 it or the atoms near it can rearrange, but the best such structure that was found misses being stable by 0.14 eV where it comes nearest: it has 1 Be at 2.02 Å and 1 Cd at 2.66 Å, where S had 1 Be at 2.14 Å and 3 Cd at 2.53 to 2.56 Å (of which 2 Cd are now 3.03 to 3.06 Å away), and lies 0.9 Å off the site, and 2 Cd atoms have moved 0.7 Å off their sites.", "These energies put the crystal 32 meV per atom above its competing phases of other formulas, so it is taken as level with them, which narrows the chemical potentials' range or fixes them.", "Cl₂ is taken as no richer than at 1000 K and 1 bar, and all else is at 0 K. With the Fermi level less than 1.36 eV above the valence-band top its energy is below zero, so it would form until it had pushed the Fermi level back.", "Only the nearest neighbours are listed, so longer bonds may be left out. HSE06 often makes so wide a gap too narrow, by a few tenths of an eV or, in the widest, by over 2 eV, so levels may lie further from one edge or both than is given, and one just inside the true gap may be missed. The edges' error also passes into the formation energies of charged states, and of those with a shallow or localised carrier."], "on_the_method": {"known_error": "Twenty donors' levels were 0.15 eV from measured ones on average, but the seven deeper than 0.1 eV were 0.4 off and the worst 1.4; formation energies were 0.5 eV off for Schottky and Frenkel pairs, nearly all in halides, and a like calculation of neutral oxygen vacancies was 0.8 eV off."}}, "run_times": {"this_property": ["Our DFT code, r²SCAN single point (8 atoms, 75 k-points): 5 s on 4 vCPUs (AMD EPYC 9R45).", "Our DFT code, HSE06 single point with band energies (8 atoms, 75 k-points, bands at 2 k-points): 43 s on 16 vCPUs (Intel Xeon).", "Our DFT code, r²SCAN single point with band energies (8 atoms, 5×5×5 k-mesh, bands at 4 k-points): 8 s on 4 vCPUs (Intel Xeon Platinum 8175M).", "Our DFT code, r²SCAN DFPT Γ-point phonons, permittivity and Born charges with their ground state (8 atoms, 5×5×5 k-mesh, further k-points of its own for the field's response): 28 s on 16 vCPUs (AMD EPYC).", "pydefect, finite-size charge corrections, 14 runs: 2 to 3 s each on 4 vCPUs (Intel Xeon), summing to 31 s.", "Its runs, timed or not, include those on the perfect crystal, and any on an element, but not those behind its hull of competing phases."]}}